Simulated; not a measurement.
{"formula": "VMn3P4", "space_group": "Pm", "property": "altermagnetism and spin splitting", "method": {"name": "r²SCAN", "program": "dft", "known_error": "Its classing of a given order agreed with a second analysis for all 137 antiferromagnets in our tests, so it is as sure as the calculated order and structure."}, "notes": ["These values belong to the calculated collinear order, which may well not be the real one, and another order would have others.", "The remaining notes are on the crystal's structure and ground state.", "r²SCAN can give a metal moments that are too large, or that the real one lacks, and can choose the wrong order."], "structure": {"cell": {"a": 5.401, "b": 3.283, "c": 6.008, "beta": 90.09}, "sites": [["V", "1a", 0, 0, 0], ["Mn", "1a", 0.4991, 0, 0.0904], ["Mn", "1b", 0.4895, 0.5, 0.5052], ["Mn", "1b", 0.9895, 0.5, 0.5897], ["P", "1a", 0.2003, 0, 0.3724], ["P", "1a", 0.6954, 0, 0.7177], ["P", "1b", 0.2944, 0.5, 0.872], ["P", "1b", 0.7845, 0.5, 0.2242]], "relaxed_in": "r²SCAN", "starting_structure": "a calculated one from the Materials Project"}, "values": {"is_altermagnet": false, "largest_spin_moment_within_a_sphere_μB": 2.73}, "ground_state": {"method": "r²SCAN", "program": "dft", "energy_above_hull_meV_per_atom": 10, "magnetic_order": "antiferromagnetic"}, "notes_on_the_results": {"notes": ["In the calculated order, spins are parallel out to 2.75 Å, and opposed in all of the Mn3–V pairs at 2.96 Å and in none of the Mn1–Mn2 pairs at 2.98 Å. An element's sites are numbered as they come in the structure. The real crystal's pattern can be another.", "It isn't an altermagnet, since a translation takes one spin's atoms to the other's, which makes the two spins' bands the same at every k-point. None of the orders that were searched is one."]}}